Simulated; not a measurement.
{"formula": "Na6Pb3P4S16", "space_group": "R3m", "property": "orbital make-up of the electronic states", "method": {"name": "r²SCAN, with Löwdin's projections of the states", "program": "our DFT code", "known_error": "In our tests on 61 crystals, our DFT code and VASP agreed within 0.05 eV on a centre and 1 point on a share nine times in ten, but another choice of orbitals often changes a share by 10 to 60% of itself, and typically moves a centre by 0.1 eV, or by 0.3 for an early metal's d and 0.7 for a metal's p."}, "notes": ["Our DFT code projects the states on free atoms' orbitals, made orthogonal by Löwdin's method, and our own script averages over energy, so counts and shares are approximate.", "A shell's centre is the mean energy of the middle 80% of its filled states, over all its element's atoms, and its marks are the means around their 10% and 90% points. Its count includes its share of the bonds, so a formally empty shell has one too.", "Energies are from the valence-band top, and states are counted down to −17 eV. A shell may have gaps between its marks, so its centre is a mean and needn't be a level. Weight in a distant band can pull a mark far out, and the centre too.", "The shares of the highest filled and the lowest empty state are means over any states that are degenerate with them. Those within 0.3 eV can differ, since a flatter band nearby can outweigh that state.", "The rest of the states lies in shells that aren't named, such as most elements' outer s, or in no orbital, as between the atoms. Most metals' empty p shells aren't projected on, so their neighbours' counts and shares take in part of that weight.", "These states are calculated without spin–orbit coupling, which would split Pb 6p.", "The remaining notes are on the crystal's structure and ground state.", "The gap in r²SCAN is typically 20 to 30% too narrow, by our tests.", "With spin–orbit coupling a gap in r²SCAN is usually too narrow, so it needn't be nearer the real one than the gap without."], "structure": {"cell": {"a": 19.495, "c": 6.202}, "sites": [["Na", "18c", 0.0207, 0.2365, 0], ["Pb", "9b", 0.2448, 0.7552, 0.1314], ["P", "3a", 0, 0, 0.7834], ["P", "9b", 0.1581, 0.8419, 0.4397], ["S", "3a", 0, 0, 0.4536], ["S", "9b", 0.0991, 0.9009, 0.3648], ["S", "9b", 0.169, 0.831, 0.7642], ["S", "9b", 0.2755, 0.7245, 0.5563], ["S", "18c", 0.0973, 0.3661, 0.3007]], "relaxed_in": "r²SCAN", "starting_structure": "a measured one from the Crystallography Open Database"}, "values": {"filled_shells": {"Pb 6s": {"electrons_per_atom": 1.9, "centre_eV": -6.66, "lower_mark_eV": -9.0, "upper_mark_eV": -1.1}, "Pb 6p": {"electrons_per_atom": 1.5, "centre_eV": null, "lower_mark_eV": null, "upper_mark_eV": -1.1}, "P 3p": {"electrons_per_atom": 2.8, "centre_eV": null, "lower_mark_eV": null, "upper_mark_eV": -4.1}, "S 3p": {"electrons_per_atom": 4.7, "centre_eV": -2.1, "lower_mark_eV": -5.6, "upper_mark_eV": -0.4}}, "shares_within_0.3_eV_of_the_valence_band_top_percent": {"S 3p": 94, "Pb 6s": 4, "Pb 6p": 1, "the rest": 2}, "shares_within_0.3_eV_of_the_conduction_band_bottom_percent": {"Pb 6p": 39, "S 3p": 27, "P 3p": 8, "the rest": 26}, "shares_of_the_highest_filled_state_percent": {"S 3p": 97, "Pb 6s": 2, "the rest": 1}, "shares_of_the_lowest_empty_state_percent": {"Pb 6p": 39, "S 3p": 28, "P 3p": 7, "the rest": 26}}, "ground_state": {"method": "r²SCAN", "program": "our DFT code", "energy_above_hull_meV_per_atom": 0, "magnetic_order": "none"}, "notes_on_the_results": {"notes": ["Part of Pb 6p lies far down, among the s bands, which pull its lower mark down to −11.9 eV, and can pull its centre too, which comes out at −3.56 eV, so neither is given as a value.", "Part of P 3p lies far down, among the s bands, which pull its lower mark down to −12.7 eV, and can pull its centre too, which comes out at −7.45 eV, so neither is given as a value."]}, "run_times": {"this_property": ["Our DFT code, r²SCAN single point with density of states (29 atoms, 5×5×5 k-mesh, 10×10×10 k-mesh for the density of states): 3.6 min on 16 vCPUs (AMD EPYC)."]}}